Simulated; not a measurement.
{"formula": "CaCu", "space_group": "R-3m", "property": "plasma frequency and Fermi velocity", "method": {"name": "r²SCAN+rVV10", "program": "The DFT code and BoltzTraP2 26.3.1", "known_error": "In our tests on 28 metals, its plasma frequencies missed the measured ones by 13% in the median and were mostly too high, most of all in the magnets Fe and FeSn, at 1.7 and 2.6 times the measured."}, "notes": ["BoltzTraP2 interpolated the bands from 512 irreducible k-points. The sums over the Fermi surface are at 300 K, without spin–orbit coupling. The plasma frequency is Drude's, unscreened. All electrons are taken to have one mean free path λ, which isn't calculated. Correlations that make electrons heavier are left out."], "caution": "The crystal's structure or ground state is in some doubt; see the notes after the results.", "structure": {"cell": {"a": 4.124, "c": 21.321}, "sites": [["Ca", "6c", 0, 0, 0.0876], ["Cu", "6c", 0, 0, 0.3329]], "relaxed_in": "r²SCAN+rVV10", "starting_structure": "a calculated one from the Alexandria database"}, "values": {"plasma_frequency_eV": 4.8, "rms_fermi_velocity_1e5_m_per_s": 6.43, "resistivity_times_mean_free_path_1e-16_ohm_m2": 14.6, "lowest_plasma_frequency_eV": 4.68, "highest_plasma_frequency_eV": 4.86, "resistivity_times_mean_free_path_along_best_axis_1e-16_ohm_m2": 14.2, "resistivity_times_mean_free_path_along_worst_axis_1e-16_ohm_m2": 15.6}, "ground_state": {"method": "r²SCAN+rVV10", "program": "dft", "energy_above_hull_meV_per_atom": 13, "magnetic_order": "none"}, "notes_on_the_results": {"notes": ["The plasma frequency is 4.86 eV in the ab plane and 4.68 along c, with a root mean square of 4.80. On their own k-mesh, these sums have 0.56 states per eV and atom at the Fermi level.", "The resistivity times λ is 14.2 × 10⁻¹⁶ Ω m² in the ab plane and 15.6 along c, with a harmonic mean of 14.6.", "The remaining notes are on the crystal's structure and ground state.", "The crystal lies 13 meV per atom above another structure of this formula, one from the Materials Project in space group Pnma."]}, "run_times": {"this_property": ["r²SCAN+rVV10 single point with band energies, 2 runs (4 atoms, 500 k-points): 11 s (bands at 213 k-points) and 12 s (bands at 98 k-points) on 4 vCPUs (Intel Xeon).", "r²SCAN+rVV10 single point with band energies, 3 runs (4 atoms, 500 k-points): from 4 s (bands at 512 k-points) to 10 s (bands at 320 k-points) on 16 vCPUs, summing to 21 s.", "BoltzTraP2, band interpolation and Boltzmann transport, 3 runs (4 atoms, 3 bands): from 10 s (512 irreducible k-points) to 13 s (213 irreducible k-points) on 4 vCPUs (AMD EPYC), summing to 34 s.", "Together these used 9.4 vCPU-minutes."]}}